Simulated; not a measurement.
{"formula": "RbIn2CrF6", "space_group": "Pnnm", "property": "effective masses", "method": {"name": "r²SCAN+U without spin–orbit coupling or phonons, as the bare bands' conductivity masses, averaged over each edge's carriers at 300 K", "program": "The DFT code and BoltzTraP2 26.3.1"}, "notes": ["A carrier's mass is the harmonic mean over directions.", "The distance to the next band is the least at one k-point, among the states within 0.1 eV of the edge.", "A density-of-states mass is that of one band with both spins which would hold as many carriers.", "Spin–orbit coupling on its heavy atoms can change the masses markedly.", "The moments are held in their order, which a real crystal may have lost at 300 K. Another order, even of nearly the same energy, can halve or double a heavy mass.", "These masses can depend strongly on the U, and with the same U two codes differed by a quarter in one of our tests. Real carriers in such a crystal may hop as small polarons, which are left out.", "The remaining notes are on the crystal's structure and ground state.", "In our tests on five chlorides and bromides, the gap in r²SCAN with a U was up to 1.5 eV too narrow. We have tested no fluoride, whose gap may be several eV too narrow.", "r²SCAN+U can choose the wrong magnetic order, or give one to a crystal that really has none."], "caution": "Some of these results are doubtful; see the notes after them.", "values": {"electron_mass_mₑ": 1.3, "electron_masses_by_direction_mₑ": {"along b": 1.1, "along a": 1.4, "along c": 1.6}, "electron_density_of_states_mass_mₑ": 0.82, "effective_density_of_conduction_states_at_300_K_per_cm3": 1.9e+19, "conduction_bottom_at": "Γ", "distance_to_the_next_conduction_band_of_its_spin_eV": 0.0, "distance_to_the_conduction_bottom_of_the_other_spin_eV": 0.54, "hole_mass_mₑ": 4.9, "hole_masses_by_direction_mₑ": {"along a": 3.0, "along c": 6.4, "along b": 7.7}, "hole_density_of_states_mass_mₑ": 3.8, "effective_density_of_valence_states_at_300_K_per_cm3": 1.9e+20, "valence_top_at": "Γ", "distance_to_the_next_valence_band_of_its_spin_eV": 0.0, "distance_to_the_valence_top_of_the_other_spin_eV": 0.15}, "structure": {"cell": {"a": 7.163, "b": 9.013, "c": 5.808}, "sites": [["Rb", "2a", 0, 0, 0], ["In", "4g", 0.4308, 0.2366, 0], ["Cr", "2c", 0, 0.5, 0], ["F", "4g", 0.0997, 0.3017, 0], ["F", "8h", 0.1718, 0.5552, 0.2405]], "relaxed_in": "r²SCAN+U (U = 1 eV on Cr)", "starting_structure": "a calculated one from the Alexandria database"}, "ground_state": {"method": "r²SCAN+U", "program": "dft", "energy_above_hull_meV_per_atom": 44, "magnetic_order": "ferromagnetic", "kind_of_order_is_decided_in_this_method": false}, "notes_on_the_results": {"notes": ["The remaining notes are on the crystal's structure and ground state.", "The magnetic order is undecided, since the lowest states are too close to rank with confidence.", "The gap depends on the order: in r²SCAN+U and on the same k-points, another state, with opposed spins and no net moment, has a gap that is 0.22 eV wider."], "on_the_method": {"known_error": "We have no test on magnets or on bands as narrow as its holes', whose masses depend strongly on the functional and the U, and whose real carriers often hop as small polarons."}}, "run_times": {"this_property": ["r²SCAN+U single point with band energies, 7 runs (20 atoms, 96 k-points, spin-polarised): from 16 s (bands at 1 k-point) to 2.9 min (bands at 252 k-points) on 16 vCPUs (Intel Xeon), summing to 7.5 min.", "BoltzTraP2, band interpolation and Boltzmann transport (20 atoms, 12 bands, 480 irreducible k-points): 20 s on 4 vCPUs (AMD EPYC).", "Together these used 2.0 vCPU-hours."]}}